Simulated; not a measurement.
{"material": "amorphous Al₇₅La₁₈Hf₇ oxide", "family": "amorphous high-κ oxides", "design": {"base": "Al", "second": "Hf", "second_percent": 7, "third": "La", "third_percent": 18, "fourth": null, "fourth_percent": 0, "nitrogen": 0}, "nominal_atomic_percent": {"Al": 29.59, "Hf": 2.76, "La": 7.1, "O": 60.55}, "method": "One cell of this glass, which learned potentials quenched from the melt and DFT then relaxed. One cell's values scatter about the glass's. Springs kept the hot anions from pairing. So fast a quench leaves more disorder than a real glass has, and the composition may really crystallise or unmix. VASP then calculated the cells in r²SCAN+rVV10 at one k-point, without spin. A cell counts as relaxed if no force is over 0.15 eV/Å. A learned potential proposes how the ions follow a strain or a field, and directions in which it slides are pinned. That can leave one cell's modulus a fifth too high. The moduli are Voigt's averages, an upper bound. Neighbours are counted within 1.32 times the cation's usual distance to its three nearest anions, and their means are over the cations. The mean bond length averages each kind of bond's median. The formation energy is from the elements' crystals and molecules, whose runs had their own cutoff and k-meshes, with no correction. The electrons' responses are plain r²SCAN's. The spectrum is of independent electrons on a finer mesh, with the empty bands raised by HSE06's shift. Tauc's line is fitted where α is 30,000 to 200,000 per cm, and no gap is given where it ends well below the cells' lowest transitions. The index is at 633 nm, from ε∞ in a finite field, with that spectrum's dispersion.", "check_against_measurements": {"summary": "Against measurements on dense films and bulk glasses of oxides and oxynitrides, this method's mean error, and its root-mean-square error in a change, were: density 1% low and 5% (45 cases); Young's modulus 18% low and 21% (29 cases); index 1% high and 3% (34 cases); dielectric constant κ 3% low and 37% (76 cases); Tauc gap 13% low and 23% (31 cases, and 1 with no value). Over amorphous materials of all sorts, they were 1% high and 2% for 50 bond lengths, and 1% high and 13% for 53 coordination numbers. No formation energy or thermal conductivity was compared.", "properties": {"density": {"bar": "met", "least_change_taken_as_resolved": "12%"}, "Young's modulus": {"bar": "missed, with an error in a change of 21% (23% among films), against a bar of 11% and 64% for predicting no change", "least_change_taken_as_resolved": "26%"}, "refractive index": {"bar": "missed, with an error in a change of 4.1% among films, against a bar of 3.5% and 19% for predicting no change", "least_change_taken_as_resolved": "7%"}, "dielectric constant κ": {"bar": "missed, with an error in a change of 37% (45% among films), against a bar of 15% and 90% for predicting no change", "least_change_taken_as_resolved": "57%"}, "Tauc gap": {"bar": "missed, with an error in a change of 23%, against a bar of 9% and 39% for predicting no change", "least_change_taken_as_resolved": "26%"}, "mean bond length": {"bar": "missed, with an error in a change of 2.7% among films, against a bar of 2% and 22% for predicting no change", "least_change_taken_as_resolved": "4%"}, "mean coordination number": {"bar": "missed, with an error in a change of 13% (15% among films), against a bar of 10% and 69% for predicting no change", "least_change_taken_as_resolved": "17%"}}}, "atoms_in_the_cell": {"Al": 29, "Hf": 2, "La": 7, "O": 58}, "density_g_per_cm3": 4.456, "youngs_modulus_gpa": 123.751, "mean_coordination": 5.211, "mean_bond_length_angstrom": 2.017, "formation_energy_ev_per_atom": -3.396, "bulk_modulus_gpa": 125.24, "shear_modulus_gpa": 46.338, "failures": [], "structure_from_the_learned_potential": {"cubic_cell_side_angstrom": 10.411, "positions_angstrom": {"Al": [[9.777, 9.8, 9.87], [5.239, 5.364, 9.968], [0.248, 9.643, 3.044], [8.808, 1.079, 7.362], [7.537, 3.718, 8.323], [3.367, 0.39, 5.332], [6.116, 1.984, 2.703], [4.793, 8.268, 0.964], [1.334, 2.558, 6.676], [5.438, 8.714, 3.888], [9.415, 2.279, 4.552], [8.784, 8.55, 7.097], [2.48, 6.335, 9.515], [1.368, 2.152, 3.362], [9.15, 1.41, 1.636], [7.018, 6.233, 6.337], [9.059, 7.272, 4.053], [3.476, 0.428, 2.572], [9.932, 2.472, 9.269], [6.197, 7.621, 8.599], [7.744, 0.165, 4.647], [3.733, 3.427, 4.047], [5.873, 9.552, 6.63], [2.066, 8.794, 0.831], [7.83, 9.04, 1.808], [4.449, 2.143, 7.229], [1.121, 8.218, 5.648], [8.905, 4.615, 2.828], [0.477, 4.72, 10.327]], "Hf": [[5.561, 5.488, 2.916], [6.644, 3.352, 5.42]], "La": [[3.194, 3.204, 0.355], [10.308, 5.614, 7.033], [1.627, 5.926, 2.912], [3.622, 5.725, 6.451], [6.18, 0.855, 10.004], [8.351, 6.342, 0.197], [2.772, 9.6, 8.208]], "O": [[0.707, 2.564, 5.003], [4.826, 0.495, 6.401], [1.107, 9.443, 9.929], [8.409, 7.505, 2.453], [3.709, 5.255, 3.962], [0.654, 6.134, 9.231], [2.788, 7.386, 8.016], [8.574, 8.712, 0.115], [9.916, 4.976, 1.383], [1.558, 0.476, 2.689], [10.081, 2.469, 2.696], [6.264, 5.407, 4.943], [3.539, 9.708, 1.186], [5.668, 6.402, 7.487], [3.151, 1.671, 4.086], [2.039, 5.29, 0.637], [5.456, 3.443, 3.438], [4.683, 1.527, 1.748], [6.736, 4.608, 9.59], [5.074, 7.509, 2.613], [4.123, 9.863, 3.887], [1.724, 6.629, 5.33], [7.368, 5.166, 2.131], [6.206, 9.402, 1.011], [9.322, 4.188, 9.13], [7.048, 9.397, 3.531], [2.718, 1.51, 6.791], [10.333, 8.494, 4.36], [8.27, 7.325, 5.656], [3.755, 5.07, 9.077], [0.042, 1.853, 7.666], [5.594, 9.244, 8.351], [7.61, 9.934, 6.344], [9.19, 9.965, 8.193], [1.134, 8.288, 2.168], [3.218, 7.589, 0.198], [8.247, 3.519, 4.045], [2.349, 3.477, 2.744], [0.054, 8.04, 7.011], [9.264, 10.121, 2.061], [9.441, 0.501, 4.381], [8.089, 2.014, 8.724], [7.893, 7.423, 8.161], [7.878, 4.703, 6.822], [6.115, 2.886, 7.397], [1.018, 3.06, 10.034], [8.352, 2.091, 6.015], [6.548, 1.431, 4.327], [5.774, 7.083, 10.225], [7.429, 1.793, 1.556], [1.688, 4.223, 7.006], [5.484, 8.242, 5.565], [9.706, 1.109, 0.004], [9.814, 5.68, 3.951], [4.375, 3.338, 5.774], [4.26, 1.673, 8.998], [4.768, 4.866, 1.177], [2.248, 9.527, 5.87]]}}, "structure_relaxed_by_dft": {"cubic_cell_side_angstrom": 10.424, "positions_angstrom": {"Al": [[9.791, 9.814, 9.877], [5.243, 5.372, 9.983], [0.246, 9.654, 3.04], [8.826, 1.092, 7.377], [7.539, 3.726, 8.333], [3.376, 0.396, 5.342], [6.124, 1.984, 2.709], [4.803, 8.278, 0.962], [1.338, 2.566, 6.687], [5.435, 8.716, 3.89], [9.42, 2.274, 4.56], [8.792, 8.567, 7.098], [2.481, 6.345, 9.53], [1.369, 2.157, 3.376], [9.16, 1.408, 1.644], [7.033, 6.241, 6.345], [9.066, 7.277, 4.054], [3.479, 0.43, 2.581], [9.941, 2.481, 9.289], [6.21, 7.63, 8.616], [7.747, 0.146, 4.643], [3.745, 3.426, 4.053], [5.873, 9.564, 6.637], [2.075, 8.811, 0.832], [7.839, 9.045, 1.801], [4.462, 2.142, 7.243], [1.119, 8.239, 5.64], [8.919, 4.615, 2.833], [0.478, 4.729, 10.345]], "Hf": [[5.576, 5.486, 2.919], [6.657, 3.355, 5.425]], "La": [[3.191, 3.214, 0.364], [10.316, 5.638, 7.051], [1.631, 5.94, 2.925], [3.64, 5.736, 6.45], [6.187, 0.856, 10.011], [8.363, 6.337, 0.196], [2.755, 9.601, 8.212]], "O": [[0.702, 2.558, 5.017], [4.835, 0.502, 6.409], [1.113, 9.467, 9.94], [8.401, 7.505, 2.457], [3.719, 5.252, 3.966], [0.646, 6.153, 9.255], [2.781, 7.386, 8.023], [8.6, 8.714, 0.114], [9.933, 4.98, 1.391], [1.559, 0.476, 2.702], [10.092, 2.468, 2.705], [6.284, 5.418, 4.945], [3.552, 9.719, 1.198], [5.682, 6.41, 7.498], [3.153, 1.675, 4.099], [2.041, 5.304, 0.635], [5.47, 3.445, 3.446], [4.682, 1.539, 1.764], [6.741, 4.62, 9.6], [5.077, 7.511, 2.612], [4.122, 9.873, 3.897], [1.738, 6.653, 5.325], [7.379, 5.153, 2.133], [6.222, 9.408, 0.997], [9.336, 4.202, 9.151], [7.044, 9.399, 3.524], [2.727, 1.519, 6.807], [10.34, 8.504, 4.353], [8.282, 7.335, 5.658], [3.758, 5.081, 9.092], [0.047, 1.867, 7.683], [5.602, 9.257, 8.363], [7.612, 9.936, 6.346], [9.206, 9.982, 8.195], [1.141, 8.297, 2.166], [3.224, 7.606, 0.189], [8.26, 3.524, 4.055], [2.355, 3.479, 2.75], [0.053, 8.054, 7.006], [9.272, 10.128, 2.059], [9.441, 0.497, 4.381], [8.105, 2.025, 8.739], [7.902, 7.435, 8.159], [7.892, 4.712, 6.837], [6.129, 2.888, 7.407], [1.019, 3.068, 10.048], [8.364, 2.101, 6.031], [6.563, 1.427, 4.331], [5.778, 7.088, 10.241], [7.437, 1.786, 1.561], [1.684, 4.239, 7.006], [5.479, 8.254, 5.571], [9.721, 1.112, 0.008], [9.825, 5.686, 3.956], [4.392, 3.336, 5.781], [4.273, 1.693, 9.024], [4.774, 4.86, 1.179], [2.242, 9.552, 5.874]]}}, "run_times": ["melt and quench on the learned potential PET-MAD-S 1.6 (with VASP's single points, to correct its pressure), 6 runs (96 to 99 atoms): 6,778 to 10,557 s each on 4 vCPUs (AMD EPYC).", "r²SCAN+rVV10 relaxation in VASP, 6 runs (96 to 99 atoms): 262 to 1,161 s each on 16 vCPUs (AMD EPYC, Intel Xeon).", "r²SCAN response to a field in VASP, 4 runs (96 to 99 atoms): 1,469 to 3,063 s each on 16 vCPUs (AMD EPYC).", "r²SCAN+rVV10 force constants in VASP, 4 runs (96 to 99 atoms): 520 to 997 s each on 16 vCPUs (AMD EPYC, Intel Xeon).", "r²SCAN+rVV10 elastic constants in VASP, 6 runs (96 to 99 atoms): 755 to 1,351 s each on 16 vCPUs (AMD EPYC).", "HSE06 levels in VASP, 4 runs (96 to 99 atoms): 114 to 240 s each on 16 vCPUs (AMD EPYC, Intel Xeon).", "r²SCAN optical spectrum in VASP, 4 runs (96 to 99 atoms): 716 to 1,004 s each on 16 vCPUs (AMD EPYC)."]}